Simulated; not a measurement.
{"material": "amorphous CaO on Ge₇Sn", "family": "amorphous insulators on silicon, germanium and other cubic channels", "design": {"channel": "Ge7Sn", "host": "Ca", "guest": null, "share": 0.5, "nitrogen": 0}, "what": "one periodic stack of amorphous CaO and Ge₇Sn(001), with two interfaces", "formula": "Ca71Sn12Ge76O87", "method": "A stack is periodic, with two abrupt interfaces on Ge₇Sn(001), and has no native oxide, interlayer, hydrogen or fixed charge. The insulator has just enough extra anions to take the electrons of the faces' cut bonds. The channel is an unstrained, ordered cell of eight atoms, and not a random alloy. The insulator was melted and quenched between the faces by the learned potential PET-MAD, with every mass set to 25 u, under restraints that keep the channel whole, its back bonds free of anions, the anions apart and the film unpolarised. Then r²SCAN relaxed it for up to about eight steps at one k-point, with the channel's inner planes held, and lined up the two sides by the potentials at their atoms. The insulator's edges are medians over 6 cells of the glass alone, which PET-MAD quenched and r²SCAN relaxed. They are from PBE0 with 1/ε∞ of exact exchange, in one snapshot of PET-MAD's zero-point and 300 K vibrations. The channel's edges are HSE06's at r²SCAN's lattice, with the valence edge raised as spin–orbit coupling raises r²SCAN's. The code is our DFT code, but for the channel's lattice and spin–orbit shift and the glass's ε∞, which are VASP's.", "check_against_measurements": {"summary": "This method failed its check, against internal photoemission from one group on 12 channels and photoemission from seven groups on silicon. Between channels, a change in the insulator's conduction edge over the channel's valence edge was 0.68 eV off (root mean square), where 0.5 was allowed and predicting no change gives 0.70. A change of insulator was 0.69 eV off for electrons, against 0.64, and 0.87 for holes, against 0.92. Without silica, both were about twice as far off as predicting no change. Against internal photoemission, the conduction edges of insulators other than silica lay 0.5 eV too low on silicon, on average, and 0.5 eV too high on germanium. Barriers for holes were 0.7 eV too high on average, and Al₂O₃'s and HfO₂'s on silicon 0.9 to 2.3 eV too high. Nine of the alloy channels weren't compared, SiGe among them. The channel's gap, which the barrier for electrons subtracts, is unchecked, as are the density, the permittivity and the bonds.", "properties": {}}, "caveats": ["The potential feels no long-range field, and it sets where the ions near the interface end up, and so the interface's dipole. Melting eight pairs again in r²SCAN moved their mean barriers by up to 0.7 eV, and the standard errors leave that out.", "A stack has a gap if r²SCAN gives it over 0.3 eV at its one k-point. The others are averaged in, and the mean is unsound if they are the majority.", "By our own rule, a cell is partly crystallised if its cations' strongest Bragg peak is over half a perfect crystal's. Glassy ones have 0.15 to 0.4 of it, and some lie between.", "The hybrid's gaps of these glasses can miss those of real films by about 2 eV either way. Silica's is 9.9 eV against a measured 8.9 (Afanas'ev and Stesmans, 2000)."], "caution": "Some of these results are doubtful; see the notes after them.", "this_stack": {"electron_barrier_ev": 2.588, "hole_barrier_ev": 2.161, "r2scan_gap_at_one_k_point_ev": 0.074}, "mean_of_all_stacks": {"electron_barrier_ev": 2.473, "hole_barrier_ev": 2.276, "percent_with_a_gap": 80.0}, "partly_crystallised": false, "strongest_bragg_peak_of_the_cations": 0.175, "mean_atom_of_the_channel_faces": {"bonds_to_insulator_anions": 2.062, "bonds_to_insulator_cations": 0.062, "bonds_along_the_face": 0.125, "share_with_under_four_bonds": 0.0}, "largest_force_left_ev_angstrom": 0.089, "quench_ps": 13.8, "structure_from_learned_potential": {"lattice_angstrom": [[11.592, 0.0, 0.0], [0.0, 11.592, 0.0], [0.0, 0.0, 36.867]], "sites_fractional": [["Ge", 0.0209, 0.0423, 0.395], ["Ge", 0.2424, 0.2307, 0.3919], ["Ge", 0.9878, 0.4498, 0.4013], ["Ge", 0.2705, 0.7811, 0.4067], ["Ge", 0.4484, 0.009, 0.4343], ["Ge", 0.7607, 0.2743, 0.3923], ["Ge", 0.5266, 0.5287, 0.3924], ["Ge", 0.7141, 0.7466, 0.3883], ["Ge", 0.125, 0.3687, 0.3541], ["Sn", 0.4076, 0.0924, 0.3623], ["Ge", 0.1292, 0.8835, 0.3627], ["Sn", 0.3685, 0.6417, 0.3559], ["Ge", 0.6324, 0.3882, 0.3535], ["Sn", 0.8738, 0.1316, 0.349], ["Ge", 0.5978, 0.8949, 0.3528], ["Sn", 0.8828, 0.6183, 0.3614], ["Ge", 0.0076, 0.2584, 0.3116], ["Ge", 0.2515, 0.9948, 0.318], ["Ge", 0.0077, 0.7554, 0.3193], ["Ge", 0.2452, 0.4985, 0.3161], ["Ge", 0.5058, 0.2523, 0.318], ["Ge", 0.7417, 0.9912, 0.3131], ["Ge", 0.5027, 0.756, 0.3128], ["Ge", 0.7561, 0.5044, 0.3143], ["Ge", 0.125, 0.125, 0.2764], ["Ge", 0.375, 0.375, 0.2764], ["Ge", 0.125, 0.625, 0.2764], ["Ge", 0.375, 0.875, 0.2764], ["Ge", 0.625, 0.125, 0.2764], ["Ge", 0.875, 0.375, 0.2764], ["Ge", 0.625, 0.625, 0.2764], ["Ge", 0.875, 0.875, 0.2764], ["Ge", 0.0041, 0.9959, 0.2384], ["Ge", 0.2459, 0.2541, 0.2384], ["Ge", 0.0041, 0.4959, 0.2384], ["Ge", 0.2459, 0.7541, 0.2384], ["Ge", 0.5041, 0.9959, 0.2384], ["Ge", 0.7459, 0.2541, 0.2384], ["Ge", 0.5041, 0.4959, 0.2384], ["Ge", 0.7459, 0.7541, 0.2384], ["Ge", 0.125, 0.375, 0.1978], ["Sn", 0.375, 0.125, 0.1978], ["Ge", 0.125, 0.875, 0.1978], ["Sn", 0.375, 0.625, 0.1978], ["Ge", 0.625, 0.375, 0.1978], ["Sn", 0.875, 0.125, 0.1978], ["Ge", 0.625, 0.875, 0.1978], ["Sn", 0.875, 0.625, 0.1978], ["Ge", 0.0041, 0.2541, 0.1572], ["Ge", 0.2459, 0.9959, 0.1572], ["Ge", 0.0041, 0.7541, 0.1572], ["Ge", 0.2459, 0.4959, 0.1572], ["Ge", 0.5041, 0.2541, 0.1572], ["Ge", 0.7459, 0.9959, 0.1572], ["Ge", 0.5041, 0.7541, 0.1572], ["Ge", 0.7459, 0.4959, 0.1572], ["Ge", 0.125, 0.125, 0.1192], ["Ge", 0.375, 0.375, 0.1192], ["Ge", 0.125, 0.625, 0.1192], ["Ge", 0.375, 0.875, 0.1192], ["Ge", 0.625, 0.125, 0.1192], ["Ge", 0.875, 0.375, 0.1192], ["Ge", 0.625, 0.625, 0.1192], ["Ge", 0.875, 0.875, 0.1192], ["Ge", 0.0025, 0.9939, 0.0819], ["Ge", 0.2469, 0.2587, 0.0796], ["Ge", 0.0051, 0.4963, 0.0798], ["Ge", 0.2455, 0.7544, 0.0808], ["Ge", 0.5024, 0.9953, 0.0793], ["Ge", 0.75, 0.2541, 0.082], ["Ge", 0.4971, 0.4972, 0.0803], ["Ge", 0.747, 0.7591, 0.0792], ["Ge", 0.1349, 0.387, 0.0377], ["Sn", 0.3786, 0.1303, 0.0377], ["Ge", 0.1115, 0.8654, 0.0423], ["Sn", 0.3631, 0.6198, 0.0368], ["Ge", 0.6214, 0.37, 0.0433], ["Sn", 0.8718, 0.1196, 0.0404], ["Ge", 0.6288, 0.8814, 0.0363], ["Sn", 0.8821, 0.635, 0.038], ["Ge", 0.0221, 0.2379, 0.0025], ["Ge", 0.2178, 0.0105, 0.0052], ["Ge", 0.9981, 0.7629, 0.9857], ["Ge", 0.2242, 0.5424, 0.9787], ["Ge", 0.5553, 0.2152, 0.0013], ["Ge", 0.7039, 0.0532, 0.997], ["Ge", 0.5255, 0.7335, 0.9976], ["Ge", 0.7175, 0.5096, 0.0026], ["O", 0.7021, 0.4433, 0.5525], ["O", 0.3376, 0.1197, 0.749], ["O", 0.4728, 0.6755, 0.6043], ["Ca", 0.7063, 0.8225, 0.4795], ["O", 0.6752, 0.2008, 0.4247], ["O", 0.2538, 0.9515, 0.9629], ["O", 0.0253, 0.9229, 0.5898], ["Ca", 0.0049, 0.7621, 0.5551], ["Ca", 0.9069, 0.0834, 0.6926], ["Ca", 0.0279, 0.6922, 0.8911], ["O", 0.3546, 0.5806, 0.5], ["O", 0.5607, 0.736, 0.5048], ["O", 0.4188, 0.2768, 0.8172], ["Ca", 0.4038, 0.087, 0.8071], ["Ca", 0.2681, 0.5223, 0.8913], ["Ca", 0.2916, 0.7716, 0.9446], ["O", 0.9215, 0.6568, 0.8382], ["O", 0.1459, 0.1663, 0.898], ["Ca", 0.9734, 0.2949, 0.7469], ["Ca", 0.4576, 0.67, 0.4584], ["O", 0.8027, 0.2285, 0.7756], ["Ca", 0.2821, 0.9034, 0.855], ["Ca", 0.1796, 0.5288, 0.7027], ["Ca", 0.2987, 0.2524, 0.6193], ["Ca", 0.8812, 0.039, 0.7737], ["Ca", 0.293, 0.752, 0.595], ["O", 0.7542, 0.4471, 0.9601], ["Ca", 0.5289, 0.5903, 0.7347], ["Ca", 0.7677, 0.2245, 0.8372], ["O", 0.4279, 0.3914, 0.559], ["O", 0.5798, 0.5804, 0.8905], ["Ca", 0.9207, 0.6487, 0.7755], ["O", 0.7287, 0.7897, 0.8885], ["O", 0.5775, 0.3566, 0.7375], ["Ca", 0.589, 0.3917, 0.6766], ["O", 0.0268, 0.4962, 0.6683], ["O", 0.3136, 0.9077, 0.6316], ["Ca", 0.677, 0.8513, 0.7473], ["Ca", 0.643, 0.9501, 0.8328], ["Ca", 0.8944, 0.8232, 0.6284], ["O", 0.3942, 0.3644, 0.8939], ["Ca", 0.0982, 0.022, 0.9339], ["Ca", 0.9495, 0.0031, 0.4913], ["Ca", 0.0917, 0.2645, 0.4673], ["O", 0.5382, 0.2866, 0.4974], ["Ca", 0.832, 0.2948, 0.541], ["Ca", 0.9569, 0.4969, 0.9608], ["O", 0.1258, 0.1444, 0.4133], ["Ca", 0.3621, 0.2421, 0.5207], ["Ca", 0.3896, 0.3415, 0.7607], ["O", 0.2707, 0.1415, 0.5683], ["Ca", 0.1054, 0.2825, 0.559], ["O", 0.1229, 0.1269, 0.9882], ["Ca", 0.6121, 0.674, 0.6492], ["O", 0.7206, 0.4485, 0.8284], ["Ca", 0.4449, 0.9042, 0.5056], ["O", 0.2043, 0.3528, 0.5084], ["O", 0.0373, 0.1084, 0.7402], ["O", 0.9874, 0.9143, 0.6732], ["Ca", 0.1666, 0.9954, 0.7756], ["O", 0.9575, 0.2902, 0.9624], ["O", 0.1658, 0.6557, 0.5589], ["Ca", 0.7446, 0.4203, 0.7705], ["Ca", 0.3543, 0.7727, 0.6764], ["O", 0.2018, 0.0769, 0.8288], ["Ca", 0.2736, 0.7207, 0.7687], ["O", 0.4747, 0.4794, 0.4352], ["Ca", 0.0588, 0.82, 0.7215], ["O", 0.3077, 0.8771, 0.5455], ["Ca", 0.0185, 0.0943, 0.8577], ["Ca", 0.2589, 0.4798, 0.4562], ["Ca", 0.7375, 0.9937, 0.5709], ["O", 0.202, 0.4042, 0.6018], ["O", 0.6187, 0.6147, 0.981], ["Ca", 0.1472, 0.9969, 0.5465], ["O", 0.8853, 0.2896, 0.6914], ["O", 0.3737, 0.8641, 0.4369], ["O", 0.7788, 0.8215, 0.424], ["O", 0.2355, 0.7277, 0.8878], ["O", 0.8265, 0.0353, 0.8327], ["O", 0.5472, 0.2689, 0.9567], ["O", 0.9436, 0.3532, 0.5865], ["Ca", 0.0575, 0.3289, 0.908], ["O", 0.0117, 0.1712, 0.5163], ["Ca", 0.1339, 0.9825, 0.6393], ["O", 0.3545, 0.5449, 0.7632], ["O", 0.7421, 0.0546, 0.9506], ["O", 0.4059, 0.0821, 0.4754], ["O", 0.4701, 0.9622, 0.8699], ["Ca", 0.3904, 0.509, 0.6268], ["O", 0.1035, 0.6405, 0.7486], ["Ca", 0.649, 0.1592, 0.7464], ["O", 0.1477, 0.4606, 0.9463], ["O", 0.5686, 0.012, 0.7791], ["O", 0.5501, 0.9682, 0.5505], ["Ca", 0.7556, 0.6088, 0.9205], ["O", 0.2468, 0.6363, 0.6485], ["O", 0.7558, 0.5963, 0.7381], ["O", 0.7111, 0.8303, 0.6076], ["O", 0.1336, 0.6803, 0.9737], ["O", 0.6357, 0.2419, 0.8815], ["O", 0.0003, 0.912, 0.8876], ["O", 0.2463, 0.8516, 0.7219], ["O", 0.5846, 0.9621, 0.454], ["Ca", 0.7379, 0.0126, 0.4179], ["O", 0.9513, 0.4544, 0.7814], ["Ca", 0.7163, 0.6442, 0.8408], ["Ca", 0.5424, 0.3915, 0.8521], ["O", 0.8748, 0.3493, 0.4156], ["Ca", 0.2185, 0.7398, 0.5049], ["Ca", 0.8522, 0.4946, 0.6913], ["Ca", 0.4149, 0.9397, 0.743], ["Ca", 0.6219, 0.1093, 0.5068], ["Ca", 0.8203, 0.508, 0.5962], ["O", 0.2433, 0.6814, 0.4413], ["Ca", 0.7731, 0.2564, 0.9266], ["Ca", 0.541, 0.7857, 0.8988], ["O", 0.3234, 0.8839, 0.7966], ["Ca", 0.8969, 0.8507, 0.8342], ["O", 0.7647, 0.0133, 0.7257], ["O", 0.5151, 0.7854, 0.7175], ["O", 0.9321, 0.6613, 0.6], ["Ca", 0.495, 0.2812, 0.4413], ["O", 0.908, 0.2589, 0.8759], ["Ca", 0.0959, 0.5658, 0.6158], ["Ca", 0.1481, 0.4779, 0.7866], ["O", 0.4741, 0.3152, 0.6355], ["O", 0.9964, 0.8741, 0.7788], ["Ca", 0.5041, 0.4618, 0.9359], ["Ca", 0.5855, 0.3169, 0.5835], ["O", 0.9855, 0.9065, 0.9719], ["O", 0.1484, 0.1745, 0.6533], ["O", 0.4861, 0.7971, 0.9566], ["O", 0.7198, 0.5113, 0.6478], ["O", 0.7216, 0.7979, 0.804], ["Ca", 0.0141, 0.3191, 0.6447], ["O", 0.1468, 0.427, 0.8508], ["O", 0.0687, 0.4468, 0.4409], ["Ca", 0.2583, 0.2626, 0.8546], ["O", 0.1789, 0.3585, 0.7384], ["Ca", 0.4858, 0.1702, 0.906], ["O", 0.9291, 0.0304, 0.4323], ["Ca", 0.5418, 0.4738, 0.5174], ["Ca", 0.8427, 0.8962, 0.926], ["Ca", 0.9277, 0.4541, 0.8452], ["O", 0.7757, 0.9654, 0.5112], ["Ca", 0.2695, 0.4919, 0.5468], ["O", 0.9299, 0.5163, 0.9037], ["Ca", 0.1979, 0.1838, 0.7134], ["O", 0.9076, 0.7027, 0.9502], ["Ca", 0.3979, 0.0014, 0.5864], ["O", 0.0713, 0.8664, 0.5077], ["O", 0.291, 0.2978, 0.432], ["Ca", 0.5837, 0.7685, 0.5661], ["O", 0.7, 0.1761, 0.56], ["O", 0.6117, 0.6495, 0.4118], ["O", 0.3456, 0.5754, 0.9503], ["O", 0.4871, 0.556, 0.6777]]}, "structure_after_r2scan": {"lattice_angstrom": [[11.592, 0.0, 0.0], [0.0, 11.592, 0.0], [0.0, 0.0, 36.867]], "sites_fractional": [["Ge", 0.0201, 0.0417, 0.396], ["Ge", 0.2373, 0.2323, 0.3901], ["Ge", 0.9806, 0.4487, 0.3998], ["Ge", 0.2599, 0.7666, 0.4059], ["Ge", 0.4276, 0.9965, 0.4356], ["Ge", 0.7571, 0.2682, 0.3903], ["Ge", 0.5304, 0.5293, 0.3923], ["Ge", 0.7102, 0.7541, 0.3899], ["Ge", 0.1214, 0.3707, 0.3522], ["Sn", 0.4025, 0.0906, 0.3624], ["Ge", 0.1274, 0.8815, 0.3633], ["Sn", 0.3688, 0.6375, 0.3561], ["Ge", 0.6315, 0.3869, 0.3526], ["Sn", 0.8722, 0.1243, 0.3497], ["Ge", 0.5972, 0.8958, 0.352], ["Sn", 0.8766, 0.6232, 0.3606], ["Ge", 0.0036, 0.2552, 0.3117], ["Ge", 0.2496, 0.9926, 0.3179], ["Ge", 0.0074, 0.7562, 0.3189], ["Ge", 0.245, 0.4985, 0.315], ["Ge", 0.5035, 0.2506, 0.3176], ["Ge", 0.74, 0.9893, 0.3126], ["Ge", 0.5017, 0.7554, 0.3129], ["Ge", 0.7545, 0.5037, 0.3138], ["Ge", 0.125, 0.125, 0.2764], ["Ge", 0.375, 0.375, 0.2764], ["Ge", 0.125, 0.625, 0.2764], ["Ge", 0.375, 0.875, 0.2764], ["Ge", 0.625, 0.125, 0.2764], ["Ge", 0.875, 0.375, 0.2764], ["Ge", 0.625, 0.625, 0.2764], ["Ge", 0.875, 0.875, 0.2764], ["Ge", 0.0041, 0.9959, 0.2384], ["Ge", 0.2459, 0.2541, 0.2384], ["Ge", 0.0041, 0.4959, 0.2384], ["Ge", 0.2459, 0.7541, 0.2384], ["Ge", 0.5041, 0.9959, 0.2384], ["Ge", 0.7459, 0.2541, 0.2384], ["Ge", 0.5041, 0.4959, 0.2384], ["Ge", 0.7459, 0.7541, 0.2384], ["Ge", 0.125, 0.375, 0.1978], ["Sn", 0.375, 0.125, 0.1978], ["Ge", 0.125, 0.875, 0.1978], ["Sn", 0.375, 0.625, 0.1978], ["Ge", 0.625, 0.375, 0.1978], ["Sn", 0.875, 0.125, 0.1978], ["Ge", 0.625, 0.875, 0.1978], ["Sn", 0.875, 0.625, 0.1978], ["Ge", 0.0041, 0.2541, 0.1572], ["Ge", 0.2459, 0.9959, 0.1572], ["Ge", 0.0041, 0.7541, 0.1572], ["Ge", 0.2459, 0.4959, 0.1572], ["Ge", 0.5041, 0.2541, 0.1572], ["Ge", 0.7459, 0.9959, 0.1572], ["Ge", 0.5041, 0.7541, 0.1572], ["Ge", 0.7459, 0.4959, 0.1572], ["Ge", 0.125, 0.125, 0.1192], ["Ge", 0.375, 0.375, 0.1192], ["Ge", 0.125, 0.625, 0.1192], ["Ge", 0.375, 0.875, 0.1192], ["Ge", 0.625, 0.125, 0.1192], ["Ge", 0.875, 0.375, 0.1192], ["Ge", 0.625, 0.625, 0.1192], ["Ge", 0.875, 0.875, 0.1192], ["Ge", 0.002, 0.9945, 0.0825], ["Ge", 0.2478, 0.2582, 0.0792], ["Ge", 0.0028, 0.4981, 0.0793], ["Ge", 0.2416, 0.7581, 0.0815], ["Ge", 0.5002, 0.9945, 0.0798], ["Ge", 0.7485, 0.2556, 0.0827], ["Ge", 0.4939, 0.4989, 0.081], ["Ge", 0.7439, 0.7602, 0.0796], ["Ge", 0.1276, 0.3817, 0.0373], ["Sn", 0.3725, 0.1233, 0.0375], ["Ge", 0.1013, 0.8588, 0.0429], ["Sn", 0.3576, 0.6203, 0.0378], ["Ge", 0.6144, 0.3666, 0.0451], ["Sn", 0.8677, 0.1173, 0.0417], ["Ge", 0.6232, 0.8787, 0.0368], ["Sn", 0.8724, 0.6315, 0.0381], ["Ge", 0.0169, 0.2281, 0.0024], ["Ge", 0.2104, 0.0002, 0.0063], ["Ge", 0.9836, 0.747, 0.9858], ["Ge", 0.2062, 0.5233, 0.981], ["Ge", 0.5521, 0.2098, 0.0037], ["Ge", 0.7021, 0.0476, 0.9986], ["Ge", 0.5181, 0.7285, 0.9987], ["Ge", 0.7079, 0.5041, 0.0042], ["O", 0.6812, 0.4248, 0.5527], ["O", 0.3189, 0.0953, 0.751], ["O", 0.453, 0.6576, 0.6095], ["Ca", 0.6877, 0.81, 0.4794], ["O", 0.6739, 0.1993, 0.4239], ["O", 0.2446, 0.9366, 0.9644], ["O", 0.0194, 0.8887, 0.5928], ["Ca", 0.9835, 0.7333, 0.5568], ["Ca", 0.8901, 0.0611, 0.6938], ["Ca", 0.0155, 0.6712, 0.8916], ["O", 0.3377, 0.5616, 0.4997], ["O", 0.5468, 0.7177, 0.505], ["O", 0.4076, 0.2508, 0.8205], ["Ca", 0.3922, 0.0585, 0.8095], ["Ca", 0.2548, 0.5024, 0.8939], ["Ca", 0.2788, 0.754, 0.9471], ["O", 0.9072, 0.6348, 0.839], ["O", 0.1301, 0.1506, 0.8995], ["Ca", 0.9557, 0.2727, 0.7479], ["Ca", 0.4424, 0.6532, 0.4589], ["O", 0.7848, 0.2045, 0.7772], ["Ca", 0.2663, 0.875, 0.8548], ["Ca", 0.1554, 0.5058, 0.7035], ["Ca", 0.2766, 0.2264, 0.6186], ["Ca", 0.8648, 0.0171, 0.7748], ["Ca", 0.2696, 0.7273, 0.5962], ["O", 0.7436, 0.4399, 0.9621], ["Ca", 0.508, 0.567, 0.7378], ["Ca", 0.75, 0.1988, 0.8391], ["O", 0.411, 0.3653, 0.5568], ["O", 0.5659, 0.5642, 0.8918], ["Ca", 0.8972, 0.6204, 0.7756], ["O", 0.7145, 0.7745, 0.8876], ["O", 0.5556, 0.3284, 0.7399], ["Ca", 0.562, 0.3642, 0.6794], ["O", 0.0064, 0.4659, 0.6688], ["O", 0.2963, 0.8859, 0.6306], ["Ca", 0.6584, 0.8323, 0.7468], ["Ca", 0.6315, 0.9201, 0.8329], ["Ca", 0.8771, 0.8016, 0.629], ["O", 0.3838, 0.3492, 0.8973], ["Ca", 0.0887, 0.005, 0.935], ["Ca", 0.9416, 0.9929, 0.4938], ["Ca", 0.0516, 0.2578, 0.4662], ["O", 0.5152, 0.2685, 0.4929], ["Ca", 0.809, 0.2739, 0.5424], ["Ca", 0.9437, 0.484, 0.9613], ["O", 0.1208, 0.1511, 0.4118], ["Ca", 0.3388, 0.2206, 0.5173], ["Ca", 0.3717, 0.3164, 0.764], ["O", 0.2536, 0.1175, 0.5667], ["Ca", 0.0827, 0.2631, 0.5582], ["O", 0.1167, 0.117, 0.9885], ["Ca", 0.5869, 0.6449, 0.6557], ["O", 0.7033, 0.432, 0.8289], ["Ca", 0.4269, 0.8808, 0.5056], ["O", 0.1804, 0.334, 0.5061], ["O", 0.0214, 0.0886, 0.7409], ["O", 0.966, 0.8906, 0.6751], ["Ca", 0.1523, 0.9806, 0.7773], ["O", 0.9474, 0.2782, 0.9632], ["O", 0.145, 0.6297, 0.5584], ["Ca", 0.7238, 0.3933, 0.7714], ["Ca", 0.3378, 0.7467, 0.6754], ["O", 0.1906, 0.0564, 0.8311], ["Ca", 0.2496, 0.6986, 0.7689], ["O", 0.4838, 0.4751, 0.4348], ["Ca", 0.0404, 0.8007, 0.7235], ["O", 0.2944, 0.8465, 0.5461], ["Ca", 0.0048, 0.0748, 0.8591], ["Ca", 0.2421, 0.4635, 0.4566], ["Ca", 0.7164, 0.9756, 0.5668], ["O", 0.1839, 0.3797, 0.6002], ["O", 0.6095, 0.6085, 0.9827], ["Ca", 0.1387, 0.962, 0.5511], ["O", 0.864, 0.264, 0.6923], ["O", 0.362, 0.8489, 0.435], ["O", 0.7749, 0.8245, 0.4261], ["O", 0.2216, 0.7053, 0.8906], ["O", 0.8114, 0.0122, 0.8344], ["O", 0.5397, 0.2645, 0.9594], ["O", 0.9225, 0.3321, 0.5879], ["Ca", 0.0423, 0.3145, 0.9077], ["O", 0.9718, 0.173, 0.5154], ["Ca", 0.119, 0.9548, 0.6436], ["O", 0.3356, 0.5233, 0.7675], ["O", 0.7401, 0.0446, 0.9524], ["O", 0.3749, 0.055, 0.4772], ["O", 0.4556, 0.9252, 0.8661], ["Ca", 0.3672, 0.4864, 0.6295], ["O", 0.0803, 0.6182, 0.7489], ["Ca", 0.6314, 0.1339, 0.7475], ["O", 0.1326, 0.45, 0.9458], ["O", 0.5527, 0.9826, 0.7788], ["O", 0.5339, 0.9447, 0.5492], ["Ca", 0.7435, 0.5952, 0.9204], ["O", 0.2235, 0.6113, 0.6484], ["O", 0.7336, 0.5629, 0.7372], ["O", 0.7058, 0.8157, 0.6005], ["O", 0.1211, 0.664, 0.9768], ["O", 0.6231, 0.2331, 0.8844], ["O", 0.99, 0.8929, 0.8881], ["O", 0.2303, 0.8255, 0.7202], ["O", 0.5651, 0.9538, 0.4537], ["Ca", 0.7415, 0.0172, 0.4311], ["O", 0.9337, 0.4299, 0.7831], ["Ca", 0.7021, 0.6263, 0.8407], ["Ca", 0.5289, 0.3772, 0.8538], ["O", 0.872, 0.3442, 0.4132], ["Ca", 0.1976, 0.7171, 0.5057], ["Ca", 0.8295, 0.4653, 0.6908], ["Ca", 0.3951, 0.915, 0.7428], ["Ca", 0.5931, 0.0973, 0.5074], ["Ca", 0.7969, 0.486, 0.5976], ["O", 0.2301, 0.6676, 0.4405], ["Ca", 0.7628, 0.2476, 0.9274], ["Ca", 0.5251, 0.7664, 0.8987], ["O", 0.3037, 0.8609, 0.7959], ["Ca", 0.8883, 0.8291, 0.8341], ["O", 0.7486, 0.9913, 0.7264], ["O", 0.5023, 0.7595, 0.7149], ["O", 0.9121, 0.6353, 0.6021], ["Ca", 0.4945, 0.2795, 0.4363], ["O", 0.8924, 0.2398, 0.8763], ["Ca", 0.0738, 0.5358, 0.6162], ["Ca", 0.1311, 0.4563, 0.7883], ["O", 0.4476, 0.295, 0.6367], ["O", 0.9884, 0.8592, 0.7808], ["Ca", 0.4943, 0.4534, 0.9387], ["Ca", 0.5642, 0.3027, 0.5866], ["O", 0.975, 0.8908, 0.9722], ["O", 0.1297, 0.1493, 0.6541], ["O", 0.4746, 0.784, 0.957], ["O", 0.6912, 0.4815, 0.6483], ["O", 0.7166, 0.7734, 0.8019], ["Ca", 0.9916, 0.2902, 0.6456], ["O", 0.1339, 0.4057, 0.8532], ["O", 0.0555, 0.4444, 0.4403], ["Ca", 0.2446, 0.2398, 0.8562], ["O", 0.1623, 0.337, 0.7399], ["Ca", 0.4697, 0.1736, 0.9098], ["O", 0.9393, 0.0358, 0.4358], ["Ca", 0.5256, 0.4489, 0.5162], ["Ca", 0.8311, 0.8818, 0.9251], ["Ca", 0.9078, 0.4322, 0.846], ["O", 0.7557, 0.9738, 0.5014], ["Ca", 0.2524, 0.4679, 0.5464], ["O", 0.9112, 0.4937, 0.9045], ["Ca", 0.1826, 0.1636, 0.7143], ["O", 0.8985, 0.6886, 0.9485], ["Ca", 0.384, 0.9782, 0.5863], ["O", 0.0505, 0.8459, 0.511], ["O", 0.2964, 0.2989, 0.4282], ["Ca", 0.5633, 0.741, 0.5678], ["O", 0.6708, 0.1589, 0.5612], ["O", 0.611, 0.6521, 0.4118], ["O", 0.3327, 0.5575, 0.9555], ["O", 0.4594, 0.5276, 0.6814]]}, "definitions": "The barrier for holes is the channel's valence edge less the insulator's, and that for electrons is the insulator's conduction edge less the channel's. By our own rule, the glass's valence edge passes over one filled level for every 20 anions, which in oxides usually puts it 0.2 to 0.7 eV under the highest, and with nitrogen can put it further. Its conduction edge passes over up to as many empty levels that are spread over fewer than ten atoms.", "notes_on_the_results": {"caveats": ["The channel has next to no gap in this calculation, and any that the real one has would lower the barrier for electrons."]}, "run_times": ["r²SCAN and HSE06 on the channel's crystal in our DFT code (8 atoms): 55 s on 16 vCPUs (Intel Xeon).", "melt, quench and vibrations of the glass with PET-MAD, 6 runs (112 atoms): 1,870 to 2,284 s each on 4 vCPUs (AMD EPYC).", "r²SCAN relaxation of the glass in our DFT code, 6 runs (112 atoms): 133 to 741 s each on 16 vCPUs (AMD EPYC).", "levels of the glass in our DFT code, once with HSE06 and twice with dielectric-dependent PBE0, 6 runs (112 atoms): 326 to 710 s each on 16 vCPUs (AMD EPYC, Intel Xeon).", "melt and quench of the insulator on the channel with PET-MAD, 10 runs (246 atoms): 545 to 1,085 s each on 16 vCPUs (AMD EPYC, Intel Xeon).", "r²SCAN relaxation of the stack in our DFT code, 10 runs (246 atoms): 425 to 986 s each on 16 vCPUs (AMD EPYC, Intel Xeon)."]}